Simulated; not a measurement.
{"formula": "BaS2", "space_group": "C2/c", "property": "effective masses", "method": {"name": "r²SCAN+rVV10 without spin–orbit coupling or phonons, as the bare bands' conductivity masses, averaged over each edge's carriers at 300 K", "program": "The DFT code and BoltzTraP2 26.3.1", "known_error": "In our tests against HSE06 with spin–orbit coupling, r²SCAN's mean masses were 8% off for the electrons of 12 semiconductors and 13% off for the holes of nine, which were mostly too light."}, "notes": ["A carrier's mass is the harmonic mean over directions.", "The distance to the next band is the least at one k-point, among the states within 0.1 eV of the edge.", "Coordinates of k are in the reciprocal axes of the conventional cell.", "The remaining notes are on the crystal's structure and ground state.", "The gap in r²SCAN+rVV10 is typically 20 to 30% too narrow, by our tests."], "caution": "The crystal's structure or ground state is in some doubt; see the notes after the results.", "structure": {"cell": {"a": 9.304, "b": 4.742, "c": 9.024, "beta": 118.33}, "sites": [["Ba", "4e", 0, 0.1437, 0.25], ["S", "8f", 0.1612, 0.353, 0.0221]], "relaxed_in": "r²SCAN+rVV10", "starting_structure": "a measured one from the Crystallography Open Database"}, "values": {"electron_mass_mₑ": 0.5, "electron_masses_by_direction_mₑ": {"along a": 0.22, "along b": 0.78, "normal to the ab plane": 7.1}, "electron_density_of_states_mass_mₑ": 2.4, "effective_density_of_conduction_states_at_300_K_per_cm3": 9.3e+19, "conduction_bottom_at": "zone-boundary point k = (1, 0, 0)", "distance_to_the_next_conduction_band_eV": 0.12, "hole_mass_mₑ": 1.9, "hole_masses_by_direction_mₑ": {"at 12° from a": 0.95, "along b": 2.9, "at 12° from the normal to the ab plane": 6.4}, "hole_density_of_states_mass_mₑ": 5.0, "effective_density_of_valence_states_at_300_K_per_cm3": 2.8e+20, "valence_top_at": "zone-boundary point k = (0.5, 0.5, −0.5)", "distance_to_the_next_valence_band_eV": 0.1}, "ground_state": {"method": "r²SCAN+rVV10", "program": "dft", "energy_above_hull_meV_per_atom": 6, "magnetic_order": "none"}, "notes_on_the_results": {"notes": ["The remaining notes are on the crystal's structure and ground state.", "Learned potentials relaxed some other structures of this formula and put them higher, and DFT didn't calculate them, so one may still be lower."]}, "run_times": {"this_property": ["r²SCAN+rVV10 single point with band energies (6 atoms, 64 k-points, bands at 82 k-points): 6 s on 4 vCPUs (AMD EPYC).", "r²SCAN+rVV10 single point with band energies, 4 runs (6 atoms, 64 k-points): from 5 s (bands at 293 k-points) to 6 s (bands at 320 k-points) on 16 vCPUs (AMD EPYC), summing to 23 s.", "BoltzTraP2, band interpolation and Boltzmann transport (6 atoms, 5 bands, 611 irreducible k-points): 9 s on 4 vCPUs (AMD EPYC).", "Together these used 7.1 vCPU-minutes."]}}